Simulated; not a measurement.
{"formula": "Sc10Si3As3", "space_group": "P-62m", "property": "plasma frequency and Fermi velocity", "method": {"name": "r²SCAN", "program": "The DFT code and BoltzTraP2 26.3.1", "known_error": "In our tests on 28 metals, its plasma frequencies missed the measured ones by 13% in the median and were mostly too high, most of all in the magnets Fe and FeSn, at 1.7 and 2.6 times the measured."}, "notes": ["BoltzTraP2 interpolated the bands from 2484 irreducible k-points. The sums over the Fermi surface are at 300 K, without spin–orbit coupling. The plasma frequency is Drude's, unscreened. All electrons are taken to have one mean free path λ, which isn't calculated. Correlations that make electrons heavier are left out."], "values": {"plasma_frequency_eV": 2.29, "rms_fermi_velocity_1e5_m_per_s": 2.49, "resistivity_times_mean_free_path_1e-16_ohm_m2": 24.5, "lowest_plasma_frequency_eV": 2.19, "highest_plasma_frequency_eV": 2.48, "resistivity_times_mean_free_path_along_best_axis_1e-16_ohm_m2": 21.8, "resistivity_times_mean_free_path_along_worst_axis_1e-16_ohm_m2": 26.1}, "structure": {"cell": {"a": 7.894, "c": 5.781}, "sites": [["Sc", "3f", 0.2452, 0, 0], ["Sc", "3g", 0.7549, 0, 0.5], ["Sc", "4h", "1/3", "2/3", 0.2463], ["Si", "3f", 0.6107, 0, 0], ["As", "3g", 0.3895, 0, 0.5]], "relaxed_in": "r²SCAN", "starting_structure": "a calculated one from the Alexandria database"}, "ground_state": {"method": "r²SCAN", "program": "dft", "energy_above_hull_meV_per_atom": 0, "magnetic_order": "none"}, "notes_on_the_results": {"notes": ["The plasma frequency is 2.19 eV in the ab plane and 2.48 along c, with a root mean square of 2.29. On their own k-mesh, these sums have 0.63 states per eV and atom at the Fermi level.", "The resistivity times λ is 26.1 × 10⁻¹⁶ Ω m² in the ab plane and 21.8 along c, with a harmonic mean of 24.5."]}, "run_times": {"this_property": ["r²SCAN single point with band energies, 12 runs (16 atoms, 175 k-points): from 12 s (bands at 35 k-points) to 1.8 min (bands at 1,242 k-points) on 16 vCPUs (AMD EPYC), summing to 12 min.", "BoltzTraP2, band interpolation and Boltzmann transport, 6 runs (16 atoms, 8 bands): from 3 s (35 irreducible k-points) to 69 s (2,484 irreducible k-points) on 4 vCPUs (AMD EPYC), summing to 92 s.", "Together these used 3.2 vCPU-hours."]}}